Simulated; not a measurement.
{"formula": "BiInO3", "space_group": "Pna2_1", "property": "thermal expansion", "method": {"name": "the quasi-harmonic approximation to first order (Grüneisen's relation), by finite displacements in r²SCAN", "program": "The DFT code for the forces and stresses, with our own scripts for the phonons and their sums", "known_error": "In our test of r²SCAN on 31 insulators without moments, mostly simple and all bonded in three dimensions, the mean coefficient near 300 K was typically 9% from the measured one, and nine in ten were within 20%, while the seven whose axes were compared, all uniaxial, were typically 1 × 10⁻⁶/K off along an axis and 4 at worst, which a crystal that expands more may exceed."}, "notes": ["The phonons are frozen waves at one special wavevector, in a supercell of 80 atoms, with the crystal pulled and pushed by up to 0.8%.", "The modes and the stiffness are kept as at 0 K, so above 300 K a real crystal's coefficient usually rises further than these do.", "The full quasi-harmonic approximation, which lets the crystal soften as it swells, tends to overshoot in insulators. Here the full approximation takes each frequency as a straight line in the strain. In our test on seven cubic crystals, a fifth to a third of its rise over the first-order value came from that simplification.", "The listed modes are at the volume of 0 K, and their Grüneisen parameters are for pressure from all sides. A single mode's is less sure than a group's, above all at a low frequency.", "Left out are defects, melting and other changes of phase, and any anharmonicity beyond the modes' shift with strain.", "A mean coefficient is over the directions, and at one temperature unless a range is named. The bulk moduli are Reuss's bound. Those at 0 and 300 K are the static lattice's at those temperatures' volumes, so they have only the softening that comes from swelling. The modes are grouped by frequency, and their Grüneisen parameters are weighted by heat capacity. Those, the thermal pressures and any compliances are at the volume of 0 K with zero-point motion, and the mean coefficient is the thermal pressure over three times the modulus there.", "Wavevectors q are in the reciprocal axes of the conventional cell.", "The vibrations are calculated without spin–orbit coupling, which can shift them with such heavy atoms.", "The remaining notes are on the crystal's structure and ground state.", "With spin–orbit coupling a gap in r²SCAN is usually too narrow, so it needn't be nearer the real one than the gap without."], "caution": "Some of these results are doubtful; see the notes after them.", "values": {"mean_linear_expansion_at_300_K_1e-6_per_K": 9.7, "expansion_by_axis_at_300_K_1e-6_per_K": {"a": 3.1, "b": 15.6, "c": 10.3}, "thermal_pressure_by_axis_at_300_K_MPa_per_K": {"a": 3.0, "b": 3.8, "c": 2.4}, "compliances_at_0_K_per_TPa": {"S11": 8.9, "S22": 7.55, "S33": 14.8, "S12": -2.65, "S13": -5.61, "S23": -2.23}, "mean_linear_expansion_by_temperature_1e-6_per_K": {"100 K": 6.4, "200 K": 8.7, "300 K": 9.7, "400 K": 10.1, "500 K": 10.3, "700 K": 10.5, "1000 K": 10.7, "1300 K": null}, "mean_linear_expansion_from_300_to_1000_K_1e-6_per_K": 10.4, "fully_quasi_harmonic_expansion_at_300_K_1e-6_per_K": 10.2, "mean_gruneisen_parameter_at_300_K": 1.15, "mean_frequency_by_third_of_the_modes_cm-1": {"lowest": 102, "middle": 256, "highest": 472}, "gruneisen_parameter_by_third_of_the_modes": {"lowest": 1.8, "middle": 0.9, "highest": 0.4}, "part_of_mean_expansion_by_third_of_the_modes_1e-6_per_K": {"lowest": 5.9, "middle": 2.7, "highest": 1.0}, "thermal_pressure_at_300_K_MPa_per_K": 2.8, "zero_point_swelling_percent_of_volume": 0.47, "volume_at_300_K_Å3_per_atom": 14.3, "density_at_300_K_g_per_cm3": 8.63, "static_bulk_modulus_GPa": 99, "bulk_modulus_at_0_K_GPa": 97, "bulk_modulus_at_300_K_GPa": 94, "heat_capacity_at_constant_pressure_at_300_K_J_per_K_mol_atoms": 21.2, "specific_heat_at_300_K_J_per_g_K": 0.285, "calculated_wavevectors": [{"at": "q = (1/4, 1/4, 1/4)", "modes_as_cm-1_and_gruneisen_parameter": [[46, 1.8], [49, 2.1], [56, 4.9], [65, 4.1], [68, 2.9], [72, 1.2], [78, 1.2], [80, 1.4], [85, 1.3], [89, 1.1], [94, 0.8], [97, 1.4], [113, 2.5], [118, 1.4], [134, 1.3], [142, 1.3], [152, 1.7], [162, 1.8], [168, 1.2], [171, 0.91], [175, 0.75], [186, 1.11], [193, 1.5], [199, 1.48], [204, 0.83], [211, 1.04], [217, 0.2], [228, 0.63], [230, 0.46], [238, 0.28], [256, 0.1], [266, 0.52], [273, 1.08], [280, 1.11], [306, 1.14], [314, 1.55], [326, 1.17], [334, 1.21], [342, 1.52], [349, 1.2], [369, 0.0], [375, -0.14], [386, -0.37], [393, -0.8], [410, 0.79], [419, 0.99], [428, 0.22], [440, 0.55], [460, 0.93], [468, 0.54], [483, 0.86], [491, 1.07], [499, 0.6], [500, 0.54], [511, 0.53], [519, 0.18], [564, 0.79], [570, 0.66], [574, 0.69], [585, 0.77]]}]}, "measured": ["Measured: volume 13.99 Å³/atom (diffraction)."], "structure": {"cell": {"a": 5.965, "b": 5.624, "c": 8.436}, "sites": [["Bi", "4a", 0.062, 0.0049, 0], ["In", "4a", 0.0023, 0.5023, 0.2208], ["O", "4a", 0.0457, 0.611, 0.4619], ["O", "4a", 0.1671, 0.163, 0.2254], ["O", "4a", 0.2045, 0.197, 0.6427]], "relaxed_in": "r²SCAN", "starting_structure": "a calculated one from the Materials Project"}, "ground_state": {"method": "r²SCAN", "program": "dft", "energy_above_hull_meV_per_atom": 29, "magnetic_order": "none"}, "notes_on_the_results": {"notes": ["As a check, a set that samples the zone more coarsely (one special wavevector, in a supercell of 40 atoms) gives a mean coefficient of 10.1 × 10⁻⁶/K and a mean Grüneisen parameter of 1.21, both at 300 K. Along an axis the two sets' coefficients differ by up to 1.5 × 10⁻⁶/K. Both sets were chosen by the learned potentials PET-OMAD and PET-MAD, which give 9.7 and 7.7 × 10⁻⁶/K for the mean coefficient at 300 K, on structures that the potentials relaxed and DFT didn't.", "By 1300 K its length along an axis has changed by over 1.7%, beyond which this first-order theory isn't trusted. At face value, and if the crystal stays solid, its mean coefficient is 10.7 × 10⁻⁶/K at 1300 K, which isn't counted as a result.", "In the coarser set of wavevectors, the Grüneisen parameters of the groups of modes differ by up to 0.17, and their mean frequencies by up to 2%.", "Modes with a negative Grüneisen parameter cancel 2% of what the rest adds to the mean coefficient. In the coarser set that share is 4%.", "In DFT the crystal has no imaginary mode at the wavevectors that were calculated for these numbers, near the volume that zero-point motion gives it. It is stable throughout the zone in the learned potentials PET-OMAD, PET-MAD and PET-OMat, on structures that the potentials relaxed and DFT didn't.", "A separate calculation of its harmonic spectrum, by frozen waves, found no imaginary mode at its own wavevectors.", "The remaining notes are on the crystal's structure and ground state.", "Without spin–orbit coupling, a wide gap in r²SCAN of an oxide of Bi is typically within about 10% of the measured edge of absorption."]}, "run_times": {"this_property": ["The learned potential PET-OMAD, relaxation, and quasi-harmonic phonons in supercells (20-atom unit cell): 4.4 min on 4 vCPUs (AMD EPYC).", "The learned potential PET-MAD, relaxation, and quasi-harmonic phonons in supercells (20-atom unit cell): 6.2 min on 4 vCPUs (AMD EPYC).", "The learned potential PET-OMat, relaxation, and quasi-harmonic phonons in supercells (20-atom unit cell): 4.4 min on 4 vCPUs (AMD EPYC).", "r²SCAN single point, 44 runs (20 atoms, 90 k-points): 23 to 39 s each on 4 vCPUs (AMD EPYC), summing to 22 min.", "r²SCAN single point, 450 runs: from 22 s (40 atoms, 3×3×3 k-mesh) to 97 s (80 atoms, 12 k-points) on 16 vCPUs (AMD EPYC), summing to 7.1 h.", "Together these used 116 vCPU-hours."]}}